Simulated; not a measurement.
{"molecule": "HfCl4(OMe2)", "what": "How tetrachloro(dimethyl ether)hafnium ionises, takes up an electron and breaks into ions, in the gas", "formula": "C2H6Cl4HfO", "ligands": {"OMe2": "dimethyl ether"}, "about": "Each species is calculated as one molecule in vacuum, in its lowest form found. Molecules are chosen to fill series, and some have never been made.", "series": ["The ions of MCl4(OMe2), in the gas", "The ions of Hf(OMe2)X4, in the gas", "The ions of HfCl4L (L neutral), in the gas", "Ions by the loss of Cl from MCl4(OMe2), in the gas", "Ions by the loss of X from Hf(OMe2)X4, in the gas", "Ions by the loss of Cl from HfCl4L (L neutral), in the gas", "Ions by the loss of OMe2 from MCl4(OMe2), in the gas", "Ions by the loss of OMe2 from Hf(OMe2)X4, in the gas", "Ions by the loss of L from HfCl4L (L neutral), in the gas"], "method": {"program": "PySCF 2.15.1, with density fitting. Our own code converges most of its orbitals, by direct minimisation, moves the atoms, and does some of its sums in a faster order.", "structures": "Relaxed in ωB97X-D3(BJ) and def2-TZVP (def2-SVP on C and H past 12 atoms), with core potentials beyond Kr, and with diffuse s and p functions for an anion. Differences of its forces gave the harmonic vibrations. Hirshfeld's charges and spins rest on spherical, spin-restricted Hartree–Fock atoms in their ground configurations, with fractional fillings.", "search": "A neutral's shapes, conformers and spins were searched with the learned potential OrbMol-v2, and then with DFT. Each ion was relaxed in its likely spins, first in def2-SVP, from the neutral's structure, from forms that the potential proposed and, with up to 8 atoms, from stretched and bent ones. It's the lowest form that any start reached, even if its bonds changed. Other isomers weren't searched for, and may lie lower. For HfCl3(OMe2)⁻, a low form with other bonds that the search had passed over was then tried in ωB97M-V. Whatever its spin, such a further form is given only if, with the shared terms, it's over 0.05 eV below the first in ωB97M-V, and below it in another functional too.", "energies": "Differences of single points on those structures, with all electrons and scalar relativity (X2C), in x2c-TZVPPall with diffuse s, p and d functions (on H, x2c-TZVPall with a diffuse s). Each electronic state is the lowest found in ωB97X-D3(BJ), and the other methods start from it. Open shells are unrestricted, and so is a singlet where that was found to lower it. The main method is ωB97M-V, whose VV10 term is added after convergence, and B2GP-PLYP is a double hybrid. Each species has the spin that is lowest in ωB97M-V, unless all three other functionals put another lower. PBE0, and r²SCAN more so, tend to spread a hole or an extra electron too widely, which makes such ions too stable. An anion counts only if it holds its electron, in ωB97M-V and at its own structure, since the energy of one that doesn't depends on the basis.", "shared_terms": "Every method's value includes the same spin–orbit shift, from two-component X2C with Boettger's screening, in a split-valence basis, with 30% exact and 70% non-collinear Slater exchange, whose spin part is scaled where a transition metal's spin would otherwise change. In tests that scaling itself lowered a state by up to 0.14 eV (2% of an ionisation energy), and which states had it isn't recorded. The shift can also miss much of a degenerate level's lowering, which matters most in small radicals of heavy metals. Adiabatic values and thresholds are for 0 K, with the same unscaled zero-point energies. Vertical ones have none. An affinity is positive where the anion lies below the neutral.", "neutrals_whose_search_was_refined_in_PBE0-D3(BJ)_in_dft": ["HfCl4(OMe2)", "HfCl4", "Me2O"]}, "checks_against_measurements": ["On 24 measured vertical ionisation energies of transition metals' compounds (d⁰ and d¹⁰ halides and oxides, metallocenes and two carbonyls), ωB97M-V is off by a mean of 0.22 eV (2.3%), which passes the limit of 5% that was set beforehand, as do its trends. It had no case like this one, so this counts as unchecked.", "On 23 measured adiabatic ionisation energies of transition metals' compounds (small oxides, carbonyls, Cp compounds and three monofluorides), ωB97M-V is off by a mean of 0.22 eV (2.9%), which passes the limit of 5% that was set beforehand, as do its trends. It had no case like this one, so this counts as unchecked.", "On 36 measured adiabatic electron affinities of transition metals' compounds (mostly oxides and carbonyls, with only two halides), ωB97M-V is off by a mean of 0.20 eV (9.8%), which passes the limit of 12% that was set beforehand, as do its trends. It had no case like this one, so this counts as unchecked.", "On 14 measured vertical detachment energies (two thirds of them of metal halides' closed-shell anions), ωB97M-V is off by a mean of 0.13 eV (2.7%), but that is too few to judge. It gave no value for 1 more. Its mean signed error is -2.0%, and its largest is 0.22 eV. Its differences between related molecules are 17% off, and 5 of the 5 that are clearly not zero have the right sign. The other methods' mean errors are PBE0-D3(BJ) 11.1% on 14, r²SCAN-D4 15.0% on 14, B2GP-PLYP-D3(BJ) 5.4% on 14, CCSD(T) 1.2% on 14.", "On 16 measured thresholds of dissociative ionisation (of halomethanes, three hydrides and three carbonyls), ωB97M-V is off by a mean of 0.25 eV (2.1%), which passes the limit of 3% that was set beforehand, as do its trends. It had no case like this one, so this counts as unchecked.", "Vertical affinities and the other thresholds have no check of their own."], "check_of_the_search": "120 of these molecules, of up to 25 atoms, were drawn at random and calculated again from other starts, with twice the search. Of 63 main-group ones, 59 kept their ionisation energies and adiabatic affinity within 0.05 eV (about 0.5% of an ionisation energy), and in 1 a value changed by over 0.2 eV or only one search found the ion. Of 57 with a transition metal, 54 kept their ionisation energies and adiabatic affinity within 0.05 eV (about 0.5% of an ionisation energy), and in none a value changed by over 0.2 eV or only one search found the ion.", "check_in_a_second_code": "Psi4 1.11 repeated ωB97M-V's single points for 56 small molecules drawn at random, from its own first guess and with no search for the electronic state. Of 99 adiabatic ionisation energies and affinities, 88 agree within 0.02 eV (about 0.2% of an ionisation energy, or 1% of an affinity), and 9 differ by over 0.1 eV. In 8 of those Psi4's total energies are the higher, as they would be if it stopped in a higher state. The median difference is 0.3 meV. ", "ionisation": {"vertical_ionisation_energy": {"eV": {"ωB97M-V": 10.96, "PBE0-D3(BJ)": 10.52, "r²SCAN-D4": 10.15, "B2GP-PLYP-D3(BJ)": 10.92}, "agreement": "They agree on its sign, and span 0.81 eV (7% of ωB97M-V's).", "of_which_eV": {"spin–orbit": -0.02}}, "adiabatic_ionisation_energy": {"eV": {"ωB97M-V": 9.82, "PBE0-D3(BJ)": 9.63, "r²SCAN-D4": 9.59, "B2GP-PLYP-D3(BJ)": 9.78}, "agreement": "They agree on its sign, and span 0.23 eV (2% of ωB97M-V's).", "of_which_eV": {"zero-point": -0.02, "spin–orbit": -0.01}}, "the_ion's_relaxation_from_the_neutral's_structure_in_ωB97M-V_eV": -1.13, "the_orbital_that_is_emptied_in_ωB97M-V": {"percent_on": {"Cl 3p": 99}, "rms_radius_Å": 2.2, "without_that_electron_it_is_a": "doublet"}}, "attachment": {"vertical_electron_affinity": {"eV": {"ωB97M-V": 0.36, "PBE0-D3(BJ)": 0.34, "r²SCAN-D4": 0.37, "B2GP-PLYP-D3(BJ)": 0.17}, "agreement": "They agree on its sign, and span 0.20 eV (56% of ωB97M-V's).", "of_which_eV": {"spin–orbit": 0.04}}, "adiabatic_electron_affinity": {"eV": {"ωB97M-V": 0.75, "PBE0-D3(BJ)": 0.69, "r²SCAN-D4": 0.68, "B2GP-PLYP-D3(BJ)": 0.6}, "agreement": "They agree on its sign, and span 0.15 eV (20% of ωB97M-V's).", "of_which_eV": {"zero-point": 0.04, "spin–orbit": 0.0}}, "anion's_vertical_detachment_energy": {"eV": {"ωB97M-V": 1.55, "PBE0-D3(BJ)": 1.5, "r²SCAN-D4": 1.5, "B2GP-PLYP-D3(BJ)": 1.39}, "agreement": "They agree on its sign, and span 0.16 eV (10% of ωB97M-V's).", "of_which_eV": {"spin–orbit": 0.02}}, "the_ion's_relaxation_from_the_neutral's_structure_in_ωB97M-V_eV": -0.39, "the_extra_electron's_orbital_in_the_relaxed_anion_in_ωB97M-V": {"percent_on": {"Hf 5d": 64, "Hf 6s": 12, "Cl 3p": 11, "beyond the free atoms' filled and partly filled shells": 12}, "rms_radius_Å": 1.8, "without_that_electron_it_is_a": "singlet"}}, "breaking": {"a_threshold_is": "The least energy that an electron has to bring, for two parts at rest in their lowest forms. An ion can appear later than that, since no barrier or rate of breaking is calculated, and attachment happens only at the molecule's resonances, which aren't calculated either. A negative threshold means that the step gives out energy. To break a bond into neutrals or an ion pair, an electron usually has to excite the molecule first, which can take several eV more than the energy given. Only the breaks that are listed were calculated, and another, such as one within a ligand or the loss of H2 or HX, may need less.", "breaks": [{"parts": [{"species": "HfCl3(OMe2)", "name": "trichloro(dimethyl ether)hafnium", "spins": {"HfCl3(OMe2)": "doublet", "HfCl3(OMe2)⁺": "singlet", "HfCl3(OMe2)⁻": "singlet"}, "in_ωB97M-V_eV": {"adiabatic ionisation energy": 5.58, "adiabatic electron affinity": 0.79}, "notes": ["In ωB97M-V the form found of HfCl3(OMe2)⁻ lies 0.80 eV above HfCl3(OMe)⁻ and CH3, which were calculated separately, so it's at best metastable, and a loose complex of those would be lower."]}, {"species": "Cl", "name": "chlorine atom", "spins": {"Cl": "doublet", "Cl⁺": "triplet", "Cl⁻": "singlet"}, "in_ωB97M-V_eV": {"adiabatic ionisation energy": 12.99, "adiabatic electron affinity": 3.59}}], "thresholds": [{"bond dissociation energy at 0 K": "HfCl4(OMe2) → HfCl3(OMe2) + Cl", "eV": {"ωB97M-V": 5.13, "PBE0-D3(BJ)": 5.06, "r²SCAN-D4": 5.11, "B2GP-PLYP-D3(BJ)": 5.18}, "agreement": "They agree on its sign, and span 0.12 eV (2% of ωB97M-V's).", "of_which_eV": {"zero-point": -0.06, "spin–orbit": -0.04}}, {"dissociative ionisation": "e⁻ + HfCl4(OMe2) → HfCl3(OMe2)⁺ + Cl + 2 e⁻", "eV": {"ωB97M-V": 10.7, "PBE0-D3(BJ)": 10.63, "r²SCAN-D4": 10.68, "B2GP-PLYP-D3(BJ)": 10.66}, "agreement": "They agree on its sign, and span 0.07 eV (1% of ωB97M-V's).", "of_which_eV": {"zero-point": -0.05, "spin–orbit": -0.06}, "dissociation_energy_of_HfCl4(OMe2)⁺_into_these_in_ωB97M-V_eV": 0.88}, {"dissociative ionisation": "e⁻ + HfCl4(OMe2) → HfCl3(OMe2) + Cl⁺ + 2 e⁻", "eV": {"ωB97M-V": 18.11, "PBE0-D3(BJ)": 18.04, "r²SCAN-D4": 18.14, "B2GP-PLYP-D3(BJ)": 18.07}, "agreement": "They agree on its sign, and span 0.10 eV (1% of ωB97M-V's).", "of_which_eV": {"zero-point": -0.06, "spin–orbit": -0.01}, "dissociation_energy_of_HfCl4(OMe2)⁺_into_these_in_ωB97M-V_eV": 8.29}, {"dissociative attachment": "e⁻ + HfCl4(OMe2) → HfCl3(OMe2)⁻ + Cl", "eV": {"ωB97M-V": 4.33, "PBE0-D3(BJ)": 4.4, "r²SCAN-D4": 4.5, "B2GP-PLYP-D3(BJ)": 4.38}, "agreement": "They agree on its sign, and span 0.17 eV (4% of ωB97M-V's).", "of_which_eV": {"zero-point": -0.09, "spin–orbit": -0.04}, "dissociation_energy_of_HfCl4(OMe2)⁻_into_these_in_ωB97M-V_eV": 5.09}, {"dissociative attachment": "e⁻ + HfCl4(OMe2) → HfCl3(OMe2) + Cl⁻", "eV": {"ωB97M-V": 1.54, "PBE0-D3(BJ)": 1.54, "r²SCAN-D4": 1.54, "B2GP-PLYP-D3(BJ)": 1.67}, "agreement": "They agree on its sign, and span 0.13 eV (8% of ωB97M-V's).", "of_which_eV": {"zero-point": -0.06, "spin–orbit": 0.0}, "dissociation_energy_of_HfCl4(OMe2)⁻_into_these_in_ωB97M-V_eV": 2.3}, {"ion pair": "e⁻ + HfCl4(OMe2) → HfCl3(OMe2)⁺ + Cl⁻ + e⁻", "eV": {"ωB97M-V": 7.12, "PBE0-D3(BJ)": 7.11, "r²SCAN-D4": 7.11, "B2GP-PLYP-D3(BJ)": 7.15}, "agreement": "They agree on its sign, and span 0.04 eV (1% of ωB97M-V's).", "of_which_eV": {"zero-point": -0.05, "spin–orbit": -0.02}}]}, {"parts": [{"species": "HfCl4", "name": "hafnium tetrachloride", "spins": {"HfCl4": "singlet", "HfCl4⁺": "doublet", "HfCl4⁻": "doublet"}, "in_ωB97M-V_eV": {"adiabatic ionisation energy": 11.42, "adiabatic electron affinity": 1.18}}, {"species": "Me2O", "name": "dimethyl ether", "spins": {"Me2O": "singlet", "Me2O⁺": "doublet"}, "in_ωB97M-V_eV": {"adiabatic ionisation energy": 9.73}, "notes": ["No form of Me2O⁻ was found that holds its electron and lies less than 1 eV above Me2O, in ωB97X-D3(BJ) and without zero-point energy."]}], "thresholds": [{"bond dissociation energy at 0 K": "HfCl4(OMe2) → HfCl4 + Me2O", "eV": {"ωB97M-V": 0.78, "PBE0-D3(BJ)": 0.69, "r²SCAN-D4": 0.7, "B2GP-PLYP-D3(BJ)": 0.83}, "agreement": "They agree on its sign, and span 0.14 eV (18% of ωB97M-V's).", "of_which_eV": {"zero-point": -0.07, "spin–orbit": 0.0}}, {"dissociative ionisation": "e⁻ + HfCl4(OMe2) → HfCl4⁺ + Me2O + 2 e⁻", "eV": {"ωB97M-V": 12.2, "PBE0-D3(BJ)": 11.92, "r²SCAN-D4": 11.91, "B2GP-PLYP-D3(BJ)": 12.24}, "agreement": "They agree on its sign, and span 0.33 eV (3% of ωB97M-V's).", "of_which_eV": {"zero-point": -0.08, "spin–orbit": 0.0}, "dissociation_energy_of_HfCl4(OMe2)⁺_into_these_in_ωB97M-V_eV": 2.37}, {"dissociative ionisation": "e⁻ + HfCl4(OMe2) → HfCl4 + Me2O⁺ + 2 e⁻", "eV": {"ωB97M-V": 10.52, "PBE0-D3(BJ)": 10.28, "r²SCAN-D4": 10.17, "B2GP-PLYP-D3(BJ)": 10.65}, "agreement": "They agree on its sign, and span 0.48 eV (5% of ωB97M-V's).", "of_which_eV": {"zero-point": -0.18, "spin–orbit": 0.0}, "dissociation_energy_of_HfCl4(OMe2)⁺_into_these_in_ωB97M-V_eV": 0.69}, {"dissociative attachment": "e⁻ + HfCl4(OMe2) → HfCl4⁻ + Me2O", "eV": {"ωB97M-V": -0.39, "PBE0-D3(BJ)": -0.43, "r²SCAN-D4": -0.42, "B2GP-PLYP-D3(BJ)": -0.24}, "agreement": "They agree on its sign, and span 0.19 eV (49% of ωB97M-V's).", "of_which_eV": {"zero-point": -0.1, "spin–orbit": 0.02}, "dissociation_energy_of_HfCl4(OMe2)⁻_into_these_in_ωB97M-V_eV": 0.36}, {"ion pair": "e⁻ + HfCl4(OMe2) → HfCl4⁻ + Me2O⁺ + e⁻", "eV": {"ωB97M-V": 9.34, "PBE0-D3(BJ)": 9.15, "r²SCAN-D4": 9.05, "B2GP-PLYP-D3(BJ)": 9.58}, "agreement": "They agree on its sign, and span 0.53 eV (6% of ωB97M-V's).", "of_which_eV": {"zero-point": -0.2, "spin–orbit": 0.02}}]}], "notes": ["In ωB97M-V the lowest dissociative ionisation here is e⁻ + HfCl4(OMe2) → HfCl4 + Me2O⁺ + 2 e⁻, at 10.52 eV. It's the lowest in the other methods too.", "In ωB97M-V the lowest dissociative attachment here is e⁻ + HfCl4(OMe2) → HfCl4⁻ + Me2O, at -0.39 eV. It's the lowest in the other methods too."]}, "structures": [{"species": "HfCl4(OMe2)", "spin": "singlet", "in_ωB97X-D3(BJ)": {"parts": [{"part": "Hf", "count": 1, "Hirshfeld_charge_e": 0.59}, {"part": "Cl", "count": 2, "distances_Å": {"Hf–Cl": 2.347}, "Hirshfeld_charge_e": -0.19}, {"part": "Cl", "count": 1, "distances_Å": {"Hf–Cl": 2.361}, "Hirshfeld_charge_e": -0.21}, {"part": "Cl", "count": 1, "distances_Å": {"Hf–Cl": 2.334}, "Hirshfeld_charge_e": -0.21}, {"part": "OMe2", "count": 1, "distances_Å": {"Hf–O": 2.343}, "Hirshfeld_charge_e": 0.21}], "angles_degrees": {"Cl–Hf–Cl": [96, 97, 117, 119, 120], "Cl–Hf–O": [80, 85, 177]}, "zero_point_energy_eV": 2.391, "atoms_Å": "Hf 0.000 0.000 0.000; Cl 0.568 -0.698 -2.167; Cl -0.627 2.247 0.365; Cl 2.174 0.205 0.824; Cl -0.719 -1.668 1.488; C -2.528 0.595 -2.028; O -2.202 -0.073 -0.797; C -3.287 0.045 0.141; H -2.646 1.675 -1.845; H -1.708 0.416 -2.731; H -3.462 0.170 -2.427; H -3.018 -0.527 1.035; H -3.443 1.105 0.398; H -4.197 -0.378 -0.311"}}, {"species": "HfCl4(OMe2)⁺", "spin": "doublet", "⟨S²⟩_in_ωB97M-V": 0.76, "starts_relaxed": {"by the learned potential": 24, "by DFT": 3}, "in_ωB97X-D3(BJ)": {"parts": [{"part": "Hf", "count": 1, "Hirshfeld_charge_e": 0.67, "Hirshfeld_spin": 0.01}, {"part": "Cl", "count": 2, "distances_Å": {"Hf–Cl": 2.289}, "Hirshfeld_charge_e": -0.1, "Hirshfeld_spin": 0.0}, {"part": "Cl", "count": 1, "distances_Å": {"Hf–Cl": 2.461}, "Hirshfeld_charge_e": 0.02, "Hirshfeld_spin": 0.46}, {"part": "Cl", "count": 1, "distances_Å": {"Hf–Cl": 2.461}, "Hirshfeld_charge_e": 0.07, "Hirshfeld_spin": 0.53}, {"part": "OMe2", "count": 1, "distances_Å": {"Hf–O": 2.145}, "Hirshfeld_charge_e": 0.43, "Hirshfeld_spin": 0.0}], "angles_degrees": {"Cl–Hf–Cl": [63, 100, 113, 122, 124], "Cl–Hf–O": [85, 97, 148]}, "zero_point_energy_eV": 2.375, "atoms_Å": "Hf 0.000 0.000 0.000; Cl 0.688 -0.549 -2.113; Cl -0.016 2.290 0.899; Cl 2.115 0.841 0.936; Cl -0.345 -1.822 1.339; C -2.535 0.936 -1.749; O -2.055 0.380 -0.487; C -3.056 0.439 0.571; H -2.762 2.001 -1.602; H -1.742 0.803 -2.492; H -3.433 0.378 -2.048; H -2.619 -0.009 1.472; H -3.325 1.490 0.750; H -3.930 -0.147 0.253"}}, {"species": "HfCl4(OMe2)⁻", "spin": "doublet", "⟨S²⟩_in_ωB97M-V": 0.75, "starts_relaxed": {"by the learned potential": 24, "by DFT": 3}, "in_ωB97X-D3(BJ)": {"parts": [{"part": "Hf", "count": 1, "Hirshfeld_charge_e": 0.33, "Hirshfeld_spin": 0.78}, {"part": "Cl", "count": 2, "distances_Å": {"Hf–Cl": 2.448}, "Hirshfeld_charge_e": -0.34, "Hirshfeld_spin": 0.03}, {"part": "Cl", "count": 1, "distances_Å": {"Hf–Cl": 2.417}, "Hirshfeld_charge_e": -0.34, "Hirshfeld_spin": 0.03}, {"part": "Cl", "count": 1, "distances_Å": {"Hf–Cl": 2.469}, "Hirshfeld_charge_e": -0.35, "Hirshfeld_spin": 0.07}, {"part": "OMe2", "count": 1, "distances_Å": {"Hf–O": 2.429}, "Hirshfeld_charge_e": 0.04, "Hirshfeld_spin": 0.07}], "angles_degrees": {"Cl–Hf–Cl": [93, 94, 100, 101, 123, 149], "Cl–Hf–O": [79, 80, 83, 158]}, "zero_point_energy_eV": 2.354, "atoms_Å": "Hf 0.000 0.000 0.000; Cl 0.445 -1.455 -1.918; Cl -0.891 2.107 0.895; Cl 2.292 0.746 0.176; Cl -1.013 -1.639 1.544; C -2.423 0.604 -2.083; O -2.271 -0.094 -0.856; C -3.416 0.043 -0.021; H -2.469 1.693 -1.901; H -1.550 0.365 -2.703; H -3.345 0.269 -2.592; H -3.217 -0.525 0.895; H -3.580 1.105 0.228; H -4.301 -0.369 -0.539"}}], "run_times": ["ωB97X-D3(BJ) relaxations of a neutral species, with its vibrations, and its single points in four functionals and with spin–orbit coupling, and its ions at that structure, its Hartree–Fock orbitals and its dipole in small fields, in PySCF, 3 runs (5 to 14 atoms): 891 to 1,841 s each on 8 vCPUs (AMD EPYC).", "search over the ions' shapes, conformers and spins, with the learned potential OrbMol-v2, 4 runs (5 to 14 atoms): 21 to 76 s each on 4 vCPUs (AMD EPYC).", "ωB97X-D3(BJ) relaxations of a cation, with its vibrations, and its single points in four functionals and with spin–orbit coupling, in PySCF, 3 runs (5 to 14 atoms): 657 to 2,942 s each on 8 vCPUs (AMD EPYC, Intel Xeon).", "ωB97X-D3(BJ) relaxations of an anion, with its vibrations, and its single points in four functionals and with spin–orbit coupling, in PySCF, 3 runs (5 to 14 atoms): 615 to 1,964 s each on 8 vCPUs (AMD EPYC, Intel Xeon).", "search over shapes, conformers and spins, with the learned potential OrbMol-v2 (13 atoms): 77 s on 4 vCPUs (AMD EPYC).", "ωB97X-D3(BJ) relaxations of an anion, with a single point in ωB97M-V, in PySCF (13 atoms): 97 s on 8 vCPUs (AMD EPYC).", "ωB97X-D3(BJ) relaxations of a neutral species, with its vibrations, and its single points in four functionals and with spin–orbit coupling, and its ions at that structure, its Hartree–Fock orbitals and its dipole in small fields, in PySCF, 2 runs (1 to 9 atoms): 20 to 190 s each on 4 vCPUs (AMD EPYC).", "ωB97X-D3(BJ) relaxations of a cation, with its vibrations, and its single points in four functionals and with spin–orbit coupling, in PySCF, 2 runs (1 to 9 atoms): 14 to 198 s each on 4 vCPUs (AMD EPYC).", "ωB97X-D3(BJ) relaxations of an anion, with its vibrations, and its single points in four functionals and with spin–orbit coupling, in PySCF (1 atoms): 13 s on 4 vCPUs (AMD EPYC).", "ωB97X-D3(BJ) relaxations of an anion, in PySCF (9 atoms): 27 s on 4 vCPUs (AMD EPYC)."]}